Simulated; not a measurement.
{"formula": "Ti6Ga2C", "space_group": "P4/mmm", "property": "Raman spectrum", "method": {"name": "harmonic modes at Γ, from force constants by displacements in r²SCAN", "program": "The DFT code, with our own scripts for the modes and their symmetries", "known_error": "In our tests on 8 metals, half of 23 measured Raman lines were met within 2.1%, but three were 13 to 15% off."}, "notes": ["The lines' areas aren't calculated.", "Scattering by magnons is left out.", "The k-points can move a metal's low modes far: in our tests a denser mesh raised one by half in one metal, and made a large imaginary one real in another.", "The remaining notes are on the crystal's structure and ground state.", "r²SCAN can give a metal moments that are too large, or that the real one lacks, and can choose the wrong order."], "caution": "Some of these results are doubtful; see the notes after them.", "structure": {"cell": {"a": 4.143, "c": 7.948}, "sites": [["Ti", "2e", 0, 0.5, 0.5], ["Ti", "2f", 0, 0.5, 0], ["Ti", "2g", 0, 0, 0.2652], ["Ga", "2h", 0.5, 0.5, 0.2514], ["C", "1a", 0, 0, 0]], "relaxed_in": "r²SCAN", "starting_structure": "a calculated one, made by putting other elements into a structure from the Materials Project or the Crystallography Open Database and relaxing it with the learned potential PET-OMat"}, "values": {"lines_allowed_by_symmetry": 4, "strongest_line_cm-1": null, "strongest_line_percent_of_area": null, "strongest_line_efficiency_1e-9_per_cm_per_sr": null, "total_efficiency_1e-9_per_cm_per_sr": null, "lines": [{"frequency_cm-1": 142, "symmetry": "Eg", "kinetic_energy_and_motion": "Ga 87%"}, {"frequency_cm-1": 174, "symmetry": "A1g", "kinetic_energy_and_motion": "Ga 100%"}, {"frequency_cm-1": 196, "symmetry": "Eg", "kinetic_energy_and_motion": "Ti 87%"}, {"frequency_cm-1": 282, "symmetry": "A1g", "kinetic_energy_and_motion": "Ti 100%"}], "optical_modes_by_where_symmetry_allows_them": {"Raman": "2A1g + 2Eg", "infrared": "4A2u + 6Eu", "neither Raman nor infrared": "2B2u"}}, "ground_state": {"method": "r²SCAN", "program": "dft", "energy_above_hull_meV_per_atom": 36, "magnetic_order": "antiferromagnetic"}, "notes_on_the_results": {"notes": ["In r²SCAN the crystal has no gap, so any laser would be in resonance.", "Its harmonic spectrum, by frozen waves, has a mode of 21i cm⁻¹ at M, so the crystal may distort at 0 K, and all of this is for the undistorted structure. r²SCAN can invent an imaginary mode in a magnetic metal: in our test it gave a stable ferromagnet (hcp Co) a large one, in two programs."]}, "run_times": {"this_property": ["r²SCAN finite-difference Γ-point phonons with their ground state (9 atoms, 648 k-points, spin-polarised): 12 min on 16 vCPUs (Intel Xeon)."]}}